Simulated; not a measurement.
{"material": "amorphous SiO₂/largely crystalline HfO₂ with an oxide layer of Rb, at 10.9×10¹⁴ cations/cm²", "family": "thinner and thicker dipole layers between amorphous silica and largely crystalline hafnia", "design": {"dopant": "Rb", "codopant": null, "share": 50, "cations": 12}, "added_cations_1e14_per_cm2": {"Rb": 10.88}, "method": "Learned potentials made this structure. NEP89 quenched the two films, and PET-MAD relaxed them, and then, with every mass set to 25 u, melted the middle of the stack at 5000 K, held it at 3200 K for 4.5 ps, cooled it to 1400 K in 9 ps and then to 100 K, and relaxed it. r²SCAN at 500 eV (PAW, Γ point, dipole correction) then relaxed it for up to 12 steps, towards 0.12 eV/Å. Atoms tagged 0 stayed where the potentials put them, and those tagged 2 moved as one body. The undoped stacks' and crystalline oxides' values were calculated beforehand in the DFT code, with the same PAW files. A threshold shift is the vacuum step of a blank, which is the same stack with a layer of HfO₂, less this stack's. The blank's layer has as many cations as this one. What HSE06 adds to the blank is taken from a blank with eight. No cell was tested for whether bonds still join the silica to the hafnia.", "check_against_measurements": "At this dose the method failed its check. With La, Al and Y, mean shifts from the blank were 0.37 V off, where predicting no shift gives 0.29, though the three came out in the measured order. From the stack with no layer, which wasn't the check's zero, they were 0.20 V off. The measured values were interpolated or scaled from other doses, and the other elements and quantities are unchecked at this one. No measured shift was compared for Rb.", "limits": "There is no silicon channel, gate metal or fixed charge, and the layer was put at the interface by hand. The potentials have no explicit long-range electrostatics. PET-MAD's energies favour large dipoles more than r²SCAN's do, so it probably exaggerates differences between layers. The slab's free faces can set its gap. The melt's height is fixed by an assumed volume for each oxide, which the added thickness mostly repeats.", "note": "This is one small glass. Its step scatters from glass to glass by 0.6 to 1.2 V, depending on the layer, so only the mean of many is a prediction. A state's shares are as the DFT code divides it among the atoms, and another division would give other shares.", "zero_of_the_shifts": "The blank only adds HfO₂ to HfO₂, which should shift nothing, yet its vacuum step lies 0.41 ± 0.05 V from that of the stack with no layer, for an unknown cause. So the zero of these shifts is unsure by about that much, and those from the blank were mostly more negative than the measured ones.", "threshold_shift_of_all_cells_V": {"mean": -2.973, "standard_error": 0.124, "cells": 98, "mean_from_the_stack_with_no_layer": -2.576}, "r2SCAN": {"vacuum_step_hafnia_less_silica_eV": 0.705, "slab_gap_eV": 3.266, "highest_filled_state_shares": {"O": 0.95, "Si": 0.0, "Hf": 0.04, "Rb": 0.0}, "lowest_empty_state_shares": {"O": 0.6, "Si": 0.2, "Hf": 0.0, "Rb": 0.19}, "threshold_shift_V": -3.252, "largest_force_left_eV_per_angstrom": 0.12, "dopants": {"Rb": {"effective_coordination_number": 4.95, "oxygen_bond_angstrom": 2.853, "share_of_its_oxygens_on_Si": 0.68, "share_of_its_oxygens_on_Hf": 0.39}}, "Si_O_Si_bridges": 42, "oxygens_on_one_Si": 12, "O_O_bonds": 0}, "structure_from_the_learned_potentials": {"cell_angstrom": [10.5, 10.5, 31.0], "elements": "O O Si O O O O Si Si O O Si O O O Si O O Si Si Si O O Si O O O Si O O Si Si O O O O O Si Si O O O Si Si O O Si O O Si O O O O O O O O O Si O Si Si O O O O Si Si O O Si Hf O O O Hf Hf O O O Hf O Hf O Hf Hf O O Hf Hf O O O O Hf O O O O Hf Hf O Hf Hf O O O O O O O O O Hf Hf Hf Hf O O O O O Hf O O Hf O O O O Hf O O O Hf Hf O O O Hf O O O Rb Rb Rb Rb Rb Rb O Rb Rb Rb Rb O Rb O Rb O O O", "tags": "100010111010110001101101111100110011101101010001000101011110010100001000112212121111212222222122211212122112112211121222122111111112122211221221111111111111111111", "positions_angstrom": [[1.42, 2.019, 12.789], [0.514, 7.755, 8.1], [7.578, 5.099, 6.138], [5.448, 2.96, 7.492], [9.677, 1.808, 11.574], [6.96, 9.418, 5.921], [9.313, 6.272, 14.922], [0.958, 2.778, 14.161], [2.854, 0.36, 9.684], [1.35, 4.02, 5.554], [3.073, 7.869, 12.459], [0.034, 3.964, 6.538], [1.592, 1.101, 10.394], [0.393, 10.038, 12.271], [3.249, 5.728, 5.784], [6.077, 6.374, 8.392], [7.47, 6.648, 5.564], [6.614, 6.438, 9.914], [0.616, 0.997, 11.754], [3.808, 7.034, 6.548], [2.776, 4.839, 15.405], [0.336, 1.824, 15.24], [5.039, 7.69, 5.719], [1.068, 8.8, 20.352], [10.052, 6.281, 9.94], [7.884, 0.026, 10.725], [1.3, 5.48, 15.808], [2.55, 6.406, 12.916], [6.71, 7.757, 7.825], [0.316, 5.029, 7.73], [7.852, 0.88, 9.302], [4.167, 9.108, 12.074], [4.504, 6.445, 7.922], [2.979, 3.756, 7.625], [2.456, 3.415, 14.668], [3.737, 10.052, 10.776], [1.012, 6.592, 13.457], [4.164, 3.02, 8.449], [0.189, 5.632, 14.544], [5.736, 2.218, 18.26], [4.05, 3.232, 5.301], [2.117, 5.931, 9.254], [5.555, 2.891, 5.886], [8.073, 1.493, 11.568], [9.461, 0.794, 8.732], [3.743, 1.508, 8.858], [9.966, 0.881, 7.203], [7.58, 2.282, 10.095], [0.534, 10.145, 6.89], [2.902, 4.169, 6.034], [2.411, 9.718, 8.629], [4.305, 6.428, 10.624], [6.595, 4.036, 5.374], [3.389, 5.859, 14.255], [0.008, 2.388, 6.926], [5.574, 8.345, 11.648], [6.399, 5.933, 12.468], [2.539, 5.192, 11.8], [4.278, 10.059, 13.317], [0.559, 6.25, 8.741], [9.084, 4.483, 5.972], [5.745, 6.742, 11.303], [1.488, 8.949, 7.544], [4.058, 3.97, 9.82], [8.576, 0.774, 6.392], [6.12, 1.372, 5.711], [6.996, 5.216, 7.674], [7.029, 0.372, 6.647], [3.195, 5.337, 10.281], [2.605, 8.134, 6.658], [6.599, 0.377, 8.271], [6.583, 7.89, 6.201], [4.85, 4.197, 18.492], [5.923, 3.894, 20.289], [6.458, 5.552, 25.691], [1.539, 0.304, 23.885], [4.222, 3.982, 21.577], [2.65, 9.051, 24.166], [3.337, 3.345, 19.768], [9.316, 3.803, 23.686], [0.842, 2.751, 18.767], [1.785, 1.896, 20.137], [4.258, 5.751, 19.744], [9.483, 3.831, 21.535], [4.016, 2.054, 25.655], [9.689, 0.275, 21.578], [0.064, 0.301, 25.272], [4.069, 0.305, 23.691], [9.265, 2.054, 25.646], [2.653, 2.054, 24.175], [7.9, 5.552, 24.163], [9.263, 5.557, 25.642], [6.46, 9.047, 25.691], [0.18, 2.11, 21.479], [1.207, 2.052, 25.699], [5.315, 0.299, 25.276], [4.067, 3.801, 23.691], [5.393, 2.164, 21.882], [5.866, 0.171, 20.48], [6.786, 3.8, 23.884], [4.192, 0.472, 21.635], [5.313, 7.299, 25.269], [10.384, 7.948, 19.63], [5.314, 3.8, 25.276], [7.902, 2.051, 24.168], [0.342, 8.843, 21.867], [8.059, 5.528, 21.955], [1.536, 3.802, 23.885], [0.017, 5.484, 21.203], [3.439, 0.593, 19.68], [9.314, 7.301, 23.68], [6.786, 0.301, 23.881], [2.792, 5.495, 22.056], [5.602, 7.886, 20.571], [6.492, 5.922, 20.383], [0.061, 3.802, 25.274], [5.048, 0.341, 18.378], [2.65, 5.554, 24.169], [1.206, 5.555, 25.693], [9.318, 0.306, 23.684], [8.222, 9.101, 21.958], [4.064, 7.3, 23.685], [6.459, 2.048, 25.695], [3.837, 7.18, 21.473], [8.184, 1.98, 22.103], [2.855, 2.022, 22.022], [6.945, 2.1, 20.534], [3.74, 4.641, 16.69], [6.357, 5.473, 18.261], [2.428, 7.976, 20.065], [5.336, 5.683, 22.018], [0.061, 7.302, 25.266], [8.411, 0.406, 20.021], [1.533, 7.302, 23.874], [4.016, 9.05, 25.641], [7.9, 9.051, 24.161], [7.184, 9.14, 20.107], [4.174, 10.296, 16.803], [6.784, 7.301, 23.874], [1.208, 9.049, 25.691], [9.483, 7.17, 21.46], [9.265, 9.053, 25.636], [4.014, 5.555, 25.646], [6.593, 9.502, 18.209], [8.719, 7.15, 17.409], [9.143, 2.013, 17.567], [6.863, 4.763, 14.737], [4.211, 7.6, 17.644], [2.425, 1.798, 16.867], [8.732, 8.398, 9.37], [7.229, 1.802, 12.835], [1.85, 9.728, 14.539], [4.307, 2.26, 12.3], [1.434, 5.469, 18.925], [8.689, 4.589, 11.295], [3.352, 9.138, 22.094], [9.148, 8.047, 12.605], [0.059, 4.137, 13.869], [6.292, 10.498, 14.877], [8.41, 3.435, 19.952], [8.02, 7.247, 19.994], [0.871, 10.439, 20.116]]}, "structure_after_r2SCAN": {"cell_angstrom": [10.5, 10.5, 31.0], "elements": "O O Si O O O O Si Si O O Si O O O Si O O Si Si Si O O Si O O O Si O O Si Si O O O O O Si Si O O O Si Si O O Si O O Si O O O O O O O O O Si O Si Si O O O O Si Si O O Si Hf O O O Hf Hf O O O Hf O Hf O Hf Hf O O Hf Hf O O O O Hf O O O O Hf Hf O Hf Hf O O O O O O O O O Hf Hf Hf Hf O O O O O Hf O O Hf O O O O Hf O O O Hf Hf O O O Hf O O O Rb Rb Rb Rb Rb Rb O Rb Rb Rb Rb O Rb O Rb O O O", "tags": "100010111010110001101101111100110011101101010001000101011110010100001000112212121111212222222122211212122112112211121222122111111112122211221221111111111111111111", "positions_angstrom": [[1.51, 2.11, 12.713], [0.514, 7.755, 8.1], [7.578, 5.099, 6.138], [5.448, 2.96, 7.492], [9.734, 1.837, 11.546], [6.96, 9.418, 5.921], [9.382, 6.309, 14.866], [1.074, 2.843, 14.108], [2.873, 0.356, 9.686], [1.35, 4.02, 5.554], [3.143, 7.925, 12.423], [0.034, 3.964, 6.538], [1.605, 1.098, 10.364], [0.486, 10.102, 12.315], [3.249, 5.728, 5.784], [6.077, 6.374, 8.392], [7.47, 6.648, 5.564], [6.629, 6.418, 9.908], [0.68, 1.049, 11.753], [3.808, 7.034, 6.548], [2.867, 4.916, 15.354], [0.475, 1.862, 15.172], [5.039, 7.69, 5.719], [1.159, 8.984, 20.285], [10.071, 6.282, 9.955], [7.899, 0.064, 10.74], [1.381, 5.528, 15.753], [2.614, 6.473, 12.891], [6.71, 7.757, 7.825], [0.316, 5.029, 7.73], [7.858, 0.888, 9.304], [4.25, 9.146, 12.052], [4.504, 6.445, 7.922], [2.979, 3.756, 7.625], [2.566, 3.494, 14.599], [3.791, 10.067, 10.751], [1.076, 6.658, 13.42], [4.164, 3.02, 8.449], [0.269, 5.677, 14.502], [5.836, 2.369, 18.207], [4.05, 3.232, 5.301], [2.123, 5.936, 9.23], [5.555, 2.891, 5.886], [8.13, 1.546, 11.549], [9.461, 0.794, 8.732], [3.743, 1.508, 8.858], [9.966, 0.881, 7.203], [7.624, 2.31, 10.064], [0.534, 10.145, 6.89], [2.902, 4.169, 6.034], [2.411, 9.718, 8.629], [4.313, 6.484, 10.547], [6.595, 4.036, 5.374], [3.469, 5.947, 14.213], [0.008, 2.388, 6.926], [5.635, 8.35, 11.61], [6.319, 5.892, 12.458], [2.587, 5.25, 11.781], [4.402, 10.103, 13.282], [0.559, 6.25, 8.741], [9.084, 4.483, 5.972], [5.742, 6.742, 11.282], [1.488, 8.949, 7.544], [4.076, 3.991, 9.804], [8.576, 0.774, 6.392], [6.12, 1.372, 5.711], [6.996, 5.216, 7.674], [7.029, 0.372, 6.647], [3.214, 5.367, 10.26], [2.605, 8.134, 6.658], [6.599, 0.377, 8.271], [6.583, 7.89, 6.201], [4.949, 4.355, 18.458], [6.01, 4.065, 20.23], [6.534, 5.731, 25.62], [1.615, 0.483, 23.814], [4.307, 4.147, 21.526], [2.726, 9.23, 24.096], [3.429, 3.518, 19.703], [9.391, 3.982, 23.616], [0.937, 2.929, 18.69], [1.859, 2.074, 20.077], [4.359, 5.931, 19.651], [9.554, 4.008, 21.471], [4.091, 2.233, 25.585], [9.769, 0.454, 21.516], [0.139, 0.48, 25.202], [4.145, 0.484, 23.62], [9.34, 2.233, 25.576], [2.728, 2.233, 24.105], [7.976, 5.731, 24.093], [9.338, 5.736, 25.572], [6.535, 9.226, 25.621], [0.257, 2.293, 21.403], [1.282, 2.231, 25.629], [5.39, 0.478, 25.206], [4.142, 3.98, 23.621], [5.48, 2.325, 21.809], [5.938, 0.314, 20.415], [6.861, 3.979, 23.814], [4.269, 0.644, 21.571], [5.389, 7.478, 25.199], [10.473, 8.127, 19.567], [5.389, 3.979, 25.206], [7.977, 2.23, 24.098], [0.439, 9.022, 21.801], [8.141, 5.706, 21.884], [1.612, 3.981, 23.815], [0.096, 5.657, 21.134], [3.52, 0.777, 19.601], [9.389, 7.48, 23.609], [6.862, 0.48, 23.811], [2.881, 5.671, 21.972], [5.693, 8.056, 20.497], [6.582, 6.09, 20.322], [0.137, 3.981, 25.204], [5.139, 0.502, 18.327], [2.726, 5.733, 24.099], [1.281, 5.734, 25.623], [9.393, 0.485, 23.614], [8.313, 9.281, 21.876], [4.14, 7.478, 23.615], [6.534, 2.227, 25.625], [3.925, 7.359, 21.401], [8.264, 2.159, 22.031], [2.935, 2.195, 21.949], [7.027, 2.262, 20.47], [3.852, 4.737, 16.61], [6.462, 5.624, 18.166], [2.521, 8.163, 19.976], [5.419, 5.857, 21.94], [0.137, 7.48, 25.196], [8.489, 0.587, 19.951], [1.608, 7.481, 23.804], [4.092, 9.229, 25.571], [7.976, 9.23, 24.091], [7.274, 9.3, 20.037], [4.276, 10.471, 16.73], [6.86, 7.48, 23.804], [1.283, 9.228, 25.621], [9.576, 7.346, 21.403], [9.341, 9.232, 25.566], [4.09, 5.734, 25.576], [6.685, 9.669, 18.126], [8.891, 7.15, 17.428], [9.244, 2.112, 17.545], [6.8, 5.032, 14.932], [4.371, 7.766, 17.576], [2.524, 1.951, 16.851], [8.72, 8.382, 9.439], [7.301, 1.902, 12.815], [2.016, 9.817, 14.603], [4.435, 2.348, 12.329], [1.557, 5.65, 18.893], [8.724, 4.642, 11.429], [3.424, 9.315, 22.014], [9.241, 8.172, 12.697], [0.159, 4.19, 13.813], [6.413, 10.547, 14.875], [8.49, 3.602, 19.883], [8.11, 7.414, 19.931], [0.949, 10.619, 20.038]]}, "run_times": ["melt and quench of 2 cells with the learned potential PET-MAD, 64 runs (162 atoms): 3,650 to 7,437 s each on 4 vCPUs (AMD EPYC).", "r²SCAN relaxation, 106 runs (162 atoms): 187 to 972 s each on 16 vCPUs (AMD EPYC, Intel Xeon).", "HSE06 single point, 4 runs (162 atoms): 448 to 1,031 s each on 16 vCPUs (AMD EPYC, Intel Xeon).", "r²SCAN relaxation (162 atoms): 435 s on 16 vCPUs (AMD EPYC)."]}